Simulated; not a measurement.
{"formula": "Ta5NiRu6", "space_group": "Immm", "property": "optical response and colour of a metal", "method": {"name": "r²SCAN", "program": "dft", "known_error": "In our tests on 21 metals, its reflectance near 633 nm missed the measured one by 4 percentage points in the median, but by 19 to 28 in copper, TiN and AuAl₂, and in an earlier test by 38 in VN."}, "notes": ["The spectrum is that of independent particles, without local fields or spin–orbit coupling. The free electrons' damping isn't calculated, but taken as 0.1 eV. The transitions between bands are smeared by 0.1 eV, and their lifetimes, which would smooth peaks and dips, are left out.", "A reflectance is a flat surface's at normal incidence, and the colour is that of its mirror reflection in daylight. They and ε are means over polarisations. The film is free-standing and has that mean ε, and the sunlight is AM1.5G. The sphere is far smaller than the wavelength, and a value for a range is a mean over photon energy.", "The lowest plasmon is taken as the first energy at which ε₁ rises through zero with an ε₂ under 2, or under 5 if that zero is sharp. The strongest peak of energy loss can lie far higher. Over 8 eV ε₁ often grazes zero, so the plasmon can be many eV wide, and another zero could have counted. Its energy hasn't been tested against measurement."], "structure": {"cell": {"a": 4.295, "b": 6.611, "c": 12.853}, "sites": [["Ta", "2a", 0, 0, 0], ["Ta", "4i", 0, 0, 0.3546], ["Ta", "4j", 0.5, 0, 0.176], ["Ni", "2d", 0.5, 0, 0.5], ["Ru", "4h", 0, 0.2709, 0.5], ["Ru", "8l", 0, 0.2386, 0.1678]], "relaxed_in": "r²SCAN", "starting_structure": "a calculated one from the Alexandria database"}, "values": {"unscreened_plasma_energy_of_free_electrons_eV": 2.67, "least_unscreened_plasma_energy_over_polarisations_eV": 2.2, "polarisation_of_plasmon_and_onset": "along b", "lowest_plasmon_eV": 16.78, "interband_onset_eV": null, "reflectance_percent": {"450 nm": 58, "550 nm": 55, "633 nm": 56, "650 nm": 57}, "permittivity_at_633_nm": {"ε1": 13, "ε2": 31}, "interband_ε2": {"0.5 eV": 48, "0.75 eV": 41, "1 eV": 30, "1.25 eV": 28, "1.5 eV": 27, "2 eV": 30, "3 eV": 31, "5 eV": 16}, "colour_CIELAB": {"L*": 79, "a*": 1, "b*": -2, "C*": 3}, "sunlight_absorbed_by_an_opaque_piece_percent": 43, "daylight_through_a_10_nm_film_percent": 14, "width_of_hyperbolic_range_eV": 0.0, "absorption_of_a_small_sphere_in_water_um2_per_um3": {"400 to 700 nm": 6.9, "700 to 1350 nm": 2.9}, "mean_interband_ε2_from_800_to_2500_nm": 34}, "ground_state": {"method": "r²SCAN", "program": "dft", "energy_above_hull_meV_per_atom": 45, "magnetic_order": "none"}, "notes_on_the_results": {"notes": ["The free electrons' plasma energy is 2.67 eV (2.3 along a, 3.4 along b and 2.2 along c). The plasmon is given for light polarised along b, where the crystal conducts best. That polarisation's ε₁ first rises through zero at 0.72 eV, but with an ε₂ of 42 that is too damped to count as a plasmon. The lowest zero that is sharp, or has little loss, is the plasmon at 16.78 eV.", "Up to 8 eV, the mean ε₂ of the transitions between bands has a local peak of 36 at 1.8 eV. For light polarised along b, the ε₂ of the transitions between bands is already over 1 at 0.3 eV, the lowest energy that is looked at, so no onset is given. A clear window, in which it stays under 1 just above the plasmon, is looked for only where the plasmon lies under 5 eV.", "At 633 nm, depending on the polarisation, it reflects 57% along a, 53% along b and 58% along c, a contrast of 5 points.", "The absorption of a small sphere of it in water has no strong, clear peak between 0.5 and 5 eV, but rises to 32 μm² per μm³ by 5 eV. The sphere's plasmon needs ε₁ near −3.5 and a small ε₂.", "From 3.16 eV to 3.77 eV, ε₁ is negative for one polarisation and positive for another, and that is the widest of several such stretches. But to count as hyperbolic it has to be larger in size than ε₂ in both, and no such range is 0.05 eV wide. Within that stretch it comes nearest at 3.40 eV, where ε is −2.0 + 26i along a, 2.2 + 28i along b and −1.5 + 27i along c."]}, "run_times": {"this_property": ["r²SCAN single point with independent-particle optics (12 atoms, 320 k-points, 160-point k-mesh for the optics, 208 bands, k·p interpolation between the k-points): 3.9 min on 4 vCPUs (Intel Xeon)."]}}